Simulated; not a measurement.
{"formula": "Mn(N2H5)2(SO4)2", "space_group": "P-1", "property": "magnetic ordering temperature, exchange couplings and magnons", "method": {"name": "r²SCAN+U+rVV10 (U = 1.7 eV on Mn) fit to collinear orders' energies, with a classical Monte Carlo", "program": "The DFT code and UppASD 6.0.2", "known_error": "On oxides and fluorides with a U it was mostly too low, and came within a quarter of the measured ordering temperature for 7 of 9 in our first test but only 1 of 11 in a second, where it gave 0.1 to 2 times the measured one, and it was far too high for a ferromagnetic iodide."}, "notes": ["The couplings are from the energies of collinear orders, with the relaxed crystal held. 14 runs were made, in cells of up to 50 atoms. The k-meshes have 24 to 36 points.", "They are fitted to E = −Σ J e·e over pairs of unit vectors, so a positive J favours parallel spins. There are 7 couplings, out to 9.1 Å, which take in those of longer bonds. The fit has no separate term for one bond within that reach. They have as many terms as there are energies, so nothing tests the fit.", "The magnons are from linear spin-wave theory without anisotropy.", "The Curie–Weiss temperature is much rougher than an ordering temperature, and can have the wrong sign where couplings compete.", "A coupling's neighbours are the number of such pairs that an atom of its first site has, on average.", "With the same couplings, quantum spins S would have mean-field and Curie–Weiss temperatures (S + 1)/S times as large as these classical ones.", "With a U the couplings and magnons may still be too strong. Classical spins order too low, which can hide that in the temperature.", "The remaining notes are on the crystal's structure and ground state.", "In our tests on oxides of divalent Mn or Ni, the gap in r²SCAN with a U was mostly too narrow, by up to 1.8 eV.", "r²SCAN+U+rVV10 can choose the wrong magnetic order, or give one to a crystal that really has none."], "structure": {"cell": {"a": 5.406, "b": 5.767, "c": 7.332, "alpha": 93.44, "beta": 104.29, "gamma": 99.07}, "sites": [["Mn", "1a", 0, 0, 0], ["N", "2i", 0.0697, 0.8211, 0.2674], ["N", "2i", 0.2666, 0.6756, 0.2872], ["H", "2i", 0.0951, 0.287, 0.7215], ["H", "2i", 0.1279, 0.9349, 0.3884], ["H", "2i", 0.2206, 0.5496, 0.1739], ["H", "2i", 0.2888, 0.5969, 0.4129], ["H", "2i", 0.4387, 0.7856, 0.2888], ["S", "2i", 0.3605, 0.7431, 0.7788], ["O", "2i", 0.1639, 0.7183, 0.8909], ["O", "2i", 0.3077, 0.5275, 0.6446], ["O", "2i", 0.3393, 0.9518, 0.6721], ["O", "2i", 0.3766, 0.2353, 0.0919]], "relaxed_in": "r²SCAN+U+rVV10 (U = 1.7 eV on Mn)", "starting_structure": "a measured one from the Crystallography Open Database"}, "values": {"neel_temperature_K": 2.2, "mean_field_temperature_K": 8.5, "curie_weiss_temperature_K": -8.5, "model_keeps_the_order": true, "magnon_bandwidth_meV": 0.88, "fastest_magnon_speed_km_per_s": 0.71, "slowest_magnon_speed_km_per_s": 0.09, "mean_spins_with_what_they_induce_μB": {"Mn": 5.0}, "chief_couplings": [{"pair": "Mn–Mn", "distance_Å": 5.41, "neighbours": 2, "spins": "opposed", "J_meV": -1.05}, {"pair": "Mn–Mn", "distance_Å": 5.77, "neighbours": 2, "spins": "parallel", "J_meV": 0.0}, {"pair": "Mn–Mn", "distance_Å": 7.26, "neighbours": 2, "spins": "opposed", "J_meV": -0.01}, {"pair": "Mn–Mn", "distance_Å": 7.33, "neighbours": 2, "spins": "opposed", "J_meV": -0.03}, {"pair": "Mn–Mn", "distance_Å": 7.96, "neighbours": 2, "spins": "parallel", "J_meV": -0.01}, {"pair": "Mn–Mn", "distance_Å": 9.05, "neighbours": 4, "spins": "half opposed", "J_meV": 0.0}]}, "measured": ["Measured: Curie-Weiss temperature -5.5 K (powder, magnetic susceptibility).", "Measured: Néel temperature 2.09 K (powder, heat capacity)."], "ground_state": {"method": "r²SCAN+U+rVV10", "program": "dft", "energy_above_hull_meV_per_atom": 91, "magnetic_order": "antiferromagnetic"}, "notes_on_the_results": {"notes": ["All of one atom's couplings add up to: Mn +2.19 meV. In such a sum each counts as positive where it favours this order. In the model, parallel spins lie 2.2 meV per spin above this order, with the structure held.", "In the model this order is stable against every small turn, so no spiral, canting or other order lies lower."]}, "run_times": {"this_property": ["r²SCAN+U+rVV10 single point, 14 runs (50 atoms, spin-polarised): from 11 s (24 k-points) to 18 s (36 k-points) on 16 vCPUs (AMD EPYC), summing to 3.2 min.", "UppASD, classical Heisenberg Monte Carlo temperature scan with the model's ground state and spin waves (2 spins and 14 couplings per cell, supercells of some thousands of spins): 23 s on 16 vCPUs (AMD EPYC).", "Together these used 58 vCPU-minutes."]}}